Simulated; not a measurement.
{"formula": "K2Zn3ScF12", "space_group": "R-3m", "property": "orbital make-up of the electronic states", "method": {"name": "r²SCAN, with Löwdin's projections of the states", "program": "our DFT code", "known_error": "In our tests on 61 crystals, our DFT code and VASP agreed within 0.05 eV on a centre and 1 point on a share nine times in ten, but another choice of orbitals often changes a share by 10 to 60% of itself, and typically moves a centre by 0.1 eV, or by 0.3 for an early metal's d and 0.7 for a metal's p."}, "notes": ["Our DFT code projects the states on free atoms' orbitals, made orthogonal by Löwdin's method, and our own script averages over energy, so counts and shares are approximate."], "caution": "The crystal's structure or ground state is in some doubt; see the notes after the results.", "values": {"filled_shells": null, "shares_at_the_fermi_level_percent": null}, "structure": {"cell": {"a": 7.203, "c": 18.558}, "sites": [["K", "6c", 0, 0, 0.3921], ["Zn", "9d", 0.5, 0, 0.5], ["Sc", "3a", 0, 0, 0], ["F", "18h", 0.133, 0.867, 0.185], ["F", "18h", 0.1352, 0.8648, 0.9409]], "relaxed_in": "r²SCAN", "starting_structure": "a calculated one from the Alexandria database"}, "ground_state": {"method": "r²SCAN", "program": "our DFT code", "energy_above_hull_meV_per_atom": 45, "magnetic_order": "none"}, "notes_on_the_results": {"notes": ["A run for this analysis departs from the ground state's: a moment differs by 0.23 μB. So one of the two isn't converged, or they are in different states. For that reason its figures, which follow, don't count as the crystal's values. Filled states per atom, of the shells that this analysis covers, with their centre, and in brackets their mean energies around the 10% and the 90% mark: K 3p, 6.0 electrons at −11.25 eV (−11.29 to −11.23); Zn 3d, 9.8 electrons at −3.58 eV (−5.06 to −1.08); Sc 3d, 1.0 electrons at −2.83 eV (−4.46 to −1.66); F 2p, 5.7 electrons at −2.39 eV (−4.69 to −0.98). Energies are from the Fermi level, and states are counted down to −12 eV, or −17 for K 3p and Zn 3d. A shell may have gaps between its marks, and a little weight in a distant band can pull either one far out. The d shell of Sc is wide enough to take in part of its neighbours' states, so its count can be too high.", "A run for this analysis departs from the ground state's: a moment differs by 0.23 μB. So one of the two isn't converged, or they are in different states. For that reason its figures, which follow, don't count as the crystal's values. States at the Fermi level, per eV and per atom of each element: Zn 3d 0.474, Sc 3d 0.009 and F 2p 0.198. So the states there are 37% Zn 3d, 62% F 2p and 1% in other orbitals. All the states, of both spins, per eV and atom: 0.214 at the Fermi level. Below it they average 0.222 over 0.3 eV and 0.682 over 1.5 eV, and above it 0.142 and 0.037. Within 1.5 eV of the Fermi level, and averaged over about 0.1 eV, that density is highest (1.78) at the lower end of that range. It is lowest (0.000) at the upper end of that range. The empty d shell of K isn't projected on, though those of Ca, Sr and Ba are. So the other atoms' figures take in part of that weight, and can read up to about a fifth higher than they would beside one of those three.", "The remaining notes are on the crystal's structure and ground state.", "The ground state's Fermi level lies about 0.4 eV below a gap of about 5.4 eV, with 1 hole between them for every 18 atoms.", "By the formula's charges, its anions' p bands have holes, which r²SCAN tends to spread too far. A real crystal would probably trap those, on single anions or between two, and so have a gap."]}, "run_times": {"this_property": ["Our DFT code, r²SCAN single point with density of states, 2 runs (18 atoms, 11×11×11 k-mesh for the density of states, spin-polarised): 47 s (6×6×6 k-mesh) and 55 s (9×9×9 k-mesh) on 16 vCPUs."]}}